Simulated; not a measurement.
{"formula": "Rb2PuO5", "space_group": "P4/mmm", "property": "electric field gradients and quadrupole couplings", "method": {"name": "r²SCAN", "program": "dft", "known_error": "In our tests on 74 crystals, none a known magnet or with a U, 83 quadrupole couplings lay typically 10% from the measured ones, but small ones can be far off, and in four salts with nearly degenerate d orbitals Fe's Mössbauer splittings were mostly 1.6 to 3 times too large."}, "notes": ["The gradients are for atoms at rest. Vzz is the tensor's principal value of largest size. A coupling is the size of eQVzz/h, for the isotope's tabulated quadrupole moment Q (Stone, IAEA, INDC(NDS)-0833, 2021). A site's number counts its element's sites in the structure's order.", "Spin–orbit coupling is left out, which can move the gradients at and beside Pu. In our tests it moved some heavy elements' by next to nothing, and Bi's in Bi₂Se₃ by over half.", "The gradients are those of the magnetic state, whose order, uneven filling of the orbitals or slight distortion can give a site a gradient or an asymmetry that the structure's symmetry forbids. Where it makes a site's atoms differ, the largest is given. An NQR line leaves out the hyperfine field of that order, which would split it.", "The remaining notes are on the crystal's structure and ground state.", "A partly filled 5f shell has several states in r²SCAN, and a calculation can end in one that is up to 0.1 eV per atom above the lowest, with another gap and another ranking of the magnetic orders.", "r²SCAN can give a metal moments that are too large, or that the real one lacks, and can choose the wrong order."], "caution": "Some of these results are doubtful; see the notes after them.", "structure": {"cell": {"a": 6.246, "c": 4.308}, "sites": [["Rb", "2e", 0, 0.5, 0.5], ["Pu", "1a", 0, 0, 0], ["O", "1b", 0, 0, 0.5], ["O", "4j", 0.2109, 0.2109, 0]], "relaxed_in": "r²SCAN", "starting_structure": "a calculated one from the Alexandria database"}, "values": {"sites": {"Rb": {"Vzz_1e21_V_per_m2": 5.23, "asymmetry": 0.1, "Vzz_axis": "at right angles to c", "isotope": "87Rb", "quadrupole_coupling_size_MHz": 16.9, "highest_NQR_line_MHz": 8.46}, "Pu": {"Vzz_1e21_V_per_m2": null}, "O1": {"Vzz_1e21_V_per_m2": 1.03, "asymmetry": 0.0, "isotope": "17O", "quadrupole_coupling_size_MHz": 0.637, "highest_NQR_line_MHz": 0.191}, "O2": {"Vzz_1e21_V_per_m2": 7.22, "asymmetry": 0.09, "isotope": "17O", "quadrupole_coupling_size_MHz": 4.47, "highest_NQR_line_MHz": 1.34}}}, "ground_state": {"method": "r²SCAN", "program": "dft", "energy_above_hull_meV_per_atom": 84, "magnetic_order": "ferromagnetic", "kind_of_order_is_decided_in_this_method": false}, "notes_on_the_results": {"notes": ["In 10²¹ V/m², Vzz comes out as −178 (asymmetry 0.00) at Pu. That isn't given as a value, since the f shell may be partly filled, and this calculation can't be relied on for which of its orbitals are filled.", "Among the atoms of Rb, Vzz lies along 2 different directions.", "At O1 and O2, a coarser mesh of k-points may change the gradient by up to a quarter, or by 0.04 × 10²¹ V/m² where it is small.", "The remaining notes are on the crystal's structure and ground state.", "The ground state's moments on plutonium are the spins alone, without the orbital moments that spin–orbit coupling brings. The real moments on plutonium, and their order, may be quite different, or they may vanish.", "The magnetic order is undecided, since the lowest states are too close to rank with confidence.", "r²SCAN puts the filled 5f levels of plutonium too high and the empty ones too low, which can close a gap, and then makes its magnetic order unreliable. Such salts are usually insulators, so the real crystal may well have a gap."]}, "run_times": {"this_property": ["r²SCAN single point with electric field gradients, 2 runs (8 atoms, spin-polarised): 45 s (1,152 k-points) and 74 s (2,420 k-points) on 16 vCPUs (Intel Xeon)."]}}